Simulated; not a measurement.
{"formula": "Ti2VSn", "space_group": "Ama2", "property": "electric field gradients and quadrupole couplings", "method": {"name": "r²SCAN", "program": "dft", "known_error": "In our tests on 74 crystals, none a known magnet or with a U, 83 quadrupole couplings lay typically 10% from the measured ones, but small ones can be far off, and in four salts with nearly degenerate d orbitals Fe's Mössbauer splittings were mostly 1.6 to 3 times too large."}, "notes": ["The gradients are for atoms at rest. Vzz is the tensor's principal value of largest size. A coupling is the size of eQVzz/h, for the isotope's tabulated quadrupole moment Q (Stone, IAEA, INDC(NDS)-0833, 2021). A site's number counts its element's sites in the structure's order.", "Spin–orbit coupling is left out, which can move the gradients at and beside Sn. In our tests it moved some heavy elements' by next to nothing, and Bi's in Bi₂Se₃ by over half.", "The gradients are those of the magnetic state, whose order, uneven filling of the orbitals or slight distortion can give a site a gradient or an asymmetry that the structure's symmetry forbids. Where it makes a site's atoms differ, the largest is given. An NQR line leaves out the hyperfine field of that order, which would split it.", "The remaining notes are on the crystal's structure and ground state.", "r²SCAN can give a metal moments that are too large, or that the real one lacks, and can choose the wrong order."], "caution": "Some of these results are doubtful; see the notes after them.", "structure": {"cell": {"a": 5.074, "b": 7.387, "c": 7.401}, "sites": [["Ti", "4a", 0, 0, 0], ["Ti", "4b", 0.25, 0.1235, 0.3745], ["V", "4b", 0.25, 0.3785, 0.1166], ["Sn", "4b", 0.25, 0.2466, 0.7479]], "relaxed_in": "r²SCAN", "starting_structure": "a calculated one from the Open Quantum Materials Database"}, "values": {"sites": {"Ti1": {"Vzz_1e21_V_per_m2": 2.12, "asymmetry": 0.06, "isotope": "49Ti", "quadrupole_coupling_size_MHz": 12.6, "highest_NQR_line_MHz": 2.71}, "Ti2": {"Vzz_1e21_V_per_m2": -0.84, "asymmetry": 0.8, "isotope": "49Ti", "quadrupole_coupling_size_MHz": 5.01, "highest_NQR_line_MHz": 1.0}, "V": {"Vzz_1e21_V_per_m2": -1.01, "asymmetry": 0.88, "Vzz_axis": "along a", "isotope": "51V", "quadrupole_coupling_size_MHz": 1.27, "highest_NQR_line_MHz": 0.25}, "Sn": {"Vzz_1e21_V_per_m2": 2.67, "asymmetry": 0.05}}}, "ground_state": {"method": "r²SCAN", "program": "dft", "energy_above_hull_meV_per_atom": 66, "magnetic_order": "antiferromagnetic"}, "notes_on_the_results": {"notes": ["By Löwdin's projections, V's d orbitals hold 3.95 electrons, and dxy + dx²−y² − (dxz + dyz)/2 − dz² is −0.05, with z along the axis of Vzz. These counts move charge from anions to cations, so they compare only between sites with like neighbours, and to about 0.03 electron. A positive imbalance makes Vzz more positive, but uneven p orbitals, which aren't counted, often outweigh it.", "At Ti1, Ti2 and Sn, a coarser mesh of k-points may change the gradient by up to a quarter, or by 0.04 × 10²¹ V/m² where it is small.", "Where the asymmetry is near 1, Vzz's sign and axis say little."]}, "run_times": {"this_property": ["r²SCAN single point with electric field gradients, 2 runs (16 atoms, spin-polarised): 56 s (350 k-points) and 1.9 min (648 k-points) on 16 vCPUs (Intel Xeon).", "r²SCAN single point (16 atoms, 350 k-points, spin-polarised): 71 s on 16 vCPUs (Intel Xeon).", "Together these used 63 vCPU-minutes."]}}